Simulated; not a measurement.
{"formula": "Mg2Pd3Ag3", "space_group": "Pmmm", "property": "electric field gradients and quadrupole couplings", "method": {"name": "r²SCAN", "program": "our DFT code", "known_error": "In our tests on 74 crystals, 83 quadrupole couplings of various elements lay typically 10% from the measured ones, and within 25% four times in five, though small ones can be far off."}, "notes": ["The gradients are for atoms at rest. Vzz is the tensor's principal value of largest size. A coupling is the size of eQVzz/h, for the isotope's tabulated quadrupole moment Q (Stone, IAEA, INDC(NDS)-0833, 2021). A site's number counts its element's sites in the structure's order."], "caution": "Some of these results are doubtful; see the notes after them.", "structure": {"cell": {"a": 4.046, "b": 4.154, "c": 7.664}, "sites": [["Mg", "2q", 0, 0, 0.2371], ["Pd", "1b", 0.5, 0, 0], ["Pd", "1d", 0.5, 0, 0.5], ["Pd", "1e", 0, 0.5, 0], ["Ag", "1g", 0, 0.5, 0.5], ["Ag", "2t", 0.5, 0.5, 0.2472]], "relaxed_in": "r²SCAN", "starting_structure": "a calculated one from the Alexandria database"}, "values": {"sites": {"Mg": {"Vzz_1e21_V_per_m2": 0.41, "asymmetry": 0.7, "Vzz_axis": "along b", "isotope": "25Mg", "quadrupole_coupling_size_MHz": 1.96, "highest_NQR_line_MHz": 0.546}, "Pd1": {"Vzz_1e21_V_per_m2": -6.6, "asymmetry": 0.63, "isotope": "105Pd", "quadrupole_coupling_size_MHz": 105, "highest_NQR_line_MHz": 29.6}, "Pd2": {"Vzz_1e21_V_per_m2": -5.09, "asymmetry": 0.27, "isotope": "105Pd", "quadrupole_coupling_size_MHz": 81.2, "highest_NQR_line_MHz": 24.0}, "Pd3": {"Vzz_1e21_V_per_m2": -5.87, "asymmetry": 0.97, "isotope": "105Pd", "quadrupole_coupling_size_MHz": 93.7, "highest_NQR_line_MHz": 24.9}, "Ag1": {"Vzz_1e21_V_per_m2": -5.83, "asymmetry": 0.73}, "Ag2": {"Vzz_1e21_V_per_m2": -4.88, "asymmetry": 0.64}}}, "ground_state": {"method": "r²SCAN", "program": "our DFT code", "energy_above_hull_meV_per_atom": 13, "magnetic_order": "none"}, "notes_on_the_results": {"notes": ["The gradient at Pd1, Pd2 and Pd3 is what is left of large parts that cancel. In our repeats of gradients over 0.3 × 10²¹ V/m² that passed our other checks, our DFT code's and VASP's sizes differed by over a quarter at 3 of 36 sites of Pd and 12 of 55 of Pt.", "At Pd1, Pd2, Pd3, Ag1 and Ag2, a coarser mesh of k-points may change the gradient by up to a quarter, or by 0.04 × 10²¹ V/m² where it is small.", "Where the asymmetry is near 1, Vzz's sign and axis say little."]}, "run_times": {"this_property": ["Our DFT code, r²SCAN single point with electric field gradients, 2 runs (8 atoms): 15 s (1,452 k-points) and 23 s (3,060 k-points) on 16 vCPUs (AMD EPYC)."]}}